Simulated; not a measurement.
{"formula": "Sr3CoTi2O9", "space_group": "P-3m1", "property": "relaxed structure and formation energy", "method": {"name": "r²SCAN+U (U = 2.3 eV on Co and 1.4 eV on Ti)", "program": "dft", "known_error": "On oxides and halides with a U in our tests, it missed measured formation enthalpies by 0.03 eV per atom and volumes by 1% on average. Its competing phases and elements may have used one too. Put on one zero, their energies agreed within 0.13 meV per atom in nine of ten, but about one magnetic run in fifty ended in another state."}, "notes": ["A learned potential took the relaxation's first steps, and DFT finished it. No distortion of lower symmetry was looked for, except any that an order of spins or orbitals brings, so the crystal may be unstable against one.", "The hull is built from a list of measured and predicted phases of these elements, in the same method. Most of those were relaxed by a learned potential and then loosely by DFT, which in a few left the potential's cell as it was.", "The energies of the metals with a U, and of O₂, F₂ and Cl₂, each have a shift that is fitted to measured formation enthalpies.", "A label such as Sr1 counts that element's sites, in the structure's order.", "The formation energy is relative to fcc Sr (ferromagnetic in r²SCAN, unlike the real metal; the moments lower that metal by about 8 meV per Sr atom), Co's fitted energy, Ti's fitted energy and O₂'s fitted energy.", "Our list of phases has no other structure of this formula, so none was compared.", "Its gap is called direct or indirect in the zone of the magnetic cell, which is twice as large as the crystal's primitive cell and folds its bands.", "In our tests on oxides, the gap in r²SCAN with a U missed measured ones by 0.5 eV on average, and was about as often too wide as too narrow.", "r²SCAN+U can choose the wrong magnetic order, or give one to a crystal that really has none."], "caution": "Some of these results are doubtful; see the notes after them.", "values": {"formation_energy_eV_per_atom": -2.931, "energy_above_hull_meV_per_atom": 24, "band_gap_eV": 1.18, "gap_is_direct": false, "least_direct_gap_eV": 1.32, "density_g_per_cm3": 5.42, "volume_Å3_per_atom": 11.46, "magnetic_order": "antiferromagnetic", "kind_of_order_is_decided_in_this_method": true, "net_moment_μB_per_formula_unit": 0.0, "dimensions_of_bonding": 3, "is_polar": false, "nearest_neighbours_Å": {"Co–O": 1.88, "Ti–O": 1.94, "Sr–O": 2.7}, "neighbours": {"Sr1": "12 O at 2.73 Å [SrO₁₂ cuboctahedron]", "Sr2": "12 O (3 at 2.70, 6 at 2.73 and 3 at 2.75 Å) [SrO₁₂ cuboctahedron]", "Co": "6 O at 1.88 Å [CoO₆ octahedron]", "Ti": "6 O (3 at 1.94 and 3 at 1.95 Å) [TiO₆ octahedron]", "O1": "2 Ti at 1.94 Å (180° apart) and 4 Sr (2 at 2.73 and 2 at 2.75 Å)", "O2": "1 Co at 1.88 Å, 1 Ti at 1.95 Å (Co–O–Ti 180°) and 4 Sr (1 at 2.70 and 3 at 2.73 Å)"}, "shortest_distances_of_other_pairs_Å": {"Sr–Ti": 3.28, "Sr–Co": 3.33, "Sr–Sr": 3.82, "Co–Ti": 3.84, "Ti–Ti": 3.89}, "lowest_mixture_of_other_formulas": [{"formula": "SrTiO3", "space_group": "I4/mcm", "share_of_atoms": 0.667, "formation_energy_eV_per_atom": -3.459, "structure_is_from": "the Materials Project"}, {"formula": "Sr6Co5O15", "space_group": "R3", "share_of_atoms": 0.158, "formation_energy_eV_per_atom": -2.112, "structure_is_from": "the Materials Project"}, {"formula": "SrCo3O6", "space_group": "C2", "share_of_atoms": 0.121, "formation_energy_eV_per_atom": -1.619, "structure_is_by_analogy": true}, {"formula": "SrO2", "space_group": "C2/c", "share_of_atoms": 0.054, "formation_energy_eV_per_atom": -2.196, "structure_is_from": "OQMD"}], "energy_above_that_mixture_meV_per_atom": 24}, "structure": {"cell": {"a": 5.451, "c": 6.68}, "sites": [["Sr", "1a", 0, 0, 0], ["Sr", "2d", "1/3", "2/3", 0.3374], ["Co", "1b", 0, 0, 0.5], ["Ti", "2d", "1/3", "2/3", 0.829], ["O", "3e", 0.5, 0, 0], ["O", "6i", 0.1631, 0.8369, 0.6624]], "relaxed_in": "r²SCAN+U (U = 2.3 eV on Co and 1.4 eV on Ti)", "before_relaxation": {"source": "a calculated one from the Alexandria database", "space_group": "P-3m1", "cell": {"a": 5.499, "c": 6.742}, "sites": [["Sr", "1a", 0, 0, 0], ["Sr", "2d", "1/3", "2/3", 0.3367], ["Co", "1b", 0, 0, 0.5], ["Ti", "2d", "1/3", "2/3", 0.8277], ["O", "3e", 0.5, 0, 0], ["O", "6i", 0.1636, 0.8364, 0.6626]]}}, "notes_on_the_results": {"notes": ["The lowest orders that were compared lie within 1 meV per magnetic atom of each other, so in this method the crystal would order only below about 10 K, if at all, unless other pairs of spins couple more strongly.", "Through its 12 O, Sr1 shares faces with 6 Sr, 2 Co and 6 Ti, and corners with 12 Sr. Through its 12 O, Sr2 shares faces with 6 Sr, 3 Co and 5 Ti, and corners with 12 Sr. Through its 6 O, Co shares faces with 8 Sr, and corners with 6 Ti. Through its 6 O, Ti shares faces with 8 Sr, and corners with 3 Co and 3 Ti (Ti–O–Ti 180°).", "The SrO₂ in the mixture lies 9 meV per atom below a measured form, which is in space group I4/mmm (COD 1010114).", "Occupations of the d shells' natural orbitals, out of 1 for each spin, with U = 2.3 eV on Co and 1.4 eV on Ti: Co, majority 1.00, 0.99 × 2, 0.53 × 2 and minority 0.99 × 2, 0.40 × 2, 0.22; Ti, 0.28 × 2, 0.20, 0.19 × 2 in both spins.", "The electrons with a U may settle in several states, and this is the lowest that a search found in this cell. The orbitals with a U have less symmetry than the starting structure, and the atoms were free to follow."]}, "run_times": {"relaxation_and_ground_state": ["The learned potential PET-OMat, first guess at the structure, which DFT may not use (15 atoms): 10 s on 4 vCPUs (AMD EPYC).", "r²SCAN+U single point, 13 runs (15 atoms): from 13 s (108 k-points, light settings) to 28 s (72 k-points, spin-polarised) on 4 vCPUs (AMD EPYC), summing to 4.7 min.", "r²SCAN+U single point, 13 runs (spin-polarised): from 8 s (15 atoms, 128 k-points, light settings) to 32 s (30 atoms, 72 k-points, light settings) on 16 vCPUs (AMD EPYC), summing to 4.2 min.", "r²SCAN+U search for the lowest filling of the orbitals, 3 runs (spin-polarised, light settings): from 43 s (30 atoms, 8 k-points) to 4.5 min (15 atoms, 18 k-points) on 4 vCPUs (AMD EPYC), summing to 8.5 min.", "r²SCAN+U relaxation, 9 runs (spin-polarised): from 21 s (15 atoms, 108 k-points, 5 steps) to 82 s (30 atoms, 50 k-points, 8 steps) on 16 vCPUs, summing to 6.2 min.", "r²SCAN+U single point with band energies, 4 runs (30 atoms, 128 k-points, spin-polarised): from 63 s (bands at 15 k-points) to 89 s (bands at 149 k-points) on 16 vCPUs (AMD EPYC), summing to 5.0 min.", "Together these used 5.0 vCPU-hours."]}}